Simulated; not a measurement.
{"formula": "La3Ga3Al2SnO14", "space_group": "P321", "property": "large polarons", "method": {"name": "r²SCAN, by Fröhlich's model and Feynman's solution of it, from the band masses, the Born charges and the vibrations at Γ", "program": "dft", "known_error": "In our tests on six simple semiconductors and halides, the electrons' coupling lay within 20% of the value that follows from measurements in five (listed by Devreese, arXiv:cond-mat/0004497) and was half of it in CuCl (whose measured phonon we took from memory), and holes, edges of d or f bands and compounds of Pb, Bi or Po weren't tested."}, "notes": ["Spin–orbit coupling is left out. Where an edge is made of the levels of Sn, other than s levels, it can change that carrier's mass severalfold, and the other values change with the mass.", "Masses are in electron masses, at the polar phonons' energy from each band edge, and α is the Fröhlich coupling. The model leaves out short-range forces, which can trap a carrier whatever its α.", "Here k is in the reciprocal vectors of the cell that is given.", "The remaining notes are on the crystal's structure and ground state.", "The gap in r²SCAN is typically 20 to 30% too narrow, by our tests."], "caution": "Some of these results are doubtful; see the notes after them.", "values": {"electron_frohlich_coupling": null, "electron_polaron_binding_meV": null, "electron_polaron_mass_m_e": null, "hole_frohlich_coupling": null, "hole_polaron_binding_meV": null, "hole_polaron_mass_m_e": null, "mean_longitudinal_polar_phonon_meV": null}, "structure": {"cell": {"a": 8.248, "c": 5.129}, "sites": [["La", "3e", 0.4299, 0, 0], ["Ga", "3f", 0.7525, 0, 0.5], ["Al", "2d", "1/3", "2/3", 0.4638], ["Sn", "1a", 0, 0, 0], ["O", "2d", "1/3", "2/3", 0.8024], ["O", "6g", 0.0857, 0.2286, 0.7603], ["O", "6g", 0.1529, 0.6877, 0.3126]], "relaxed_in": "r²SCAN", "starting_structure": "a calculated one from the Materials Project"}, "ground_state": {"method": "r²SCAN", "program": "dft", "energy_above_hull_meV_per_atom": 17, "magnetic_order": "none"}, "notes_on_the_results": {"notes": ["A polar vibration is so soft that the coupling depends on small errors in the forces. The lowest polar one lies at 9 cm⁻¹, and its kinetic energy is 67% O and 25% La. Adding (2.5 meV)² to the square of each vibration's energy changes the coupling by more than our limit of 8%.", "ε∞ is 3.66 and ε₀ is too large to be sure of, and 1/ε∞ − 1/ε₀, as a mean over directions, is 0.259. The longitudinal polar modes that screen most lie between 5 and 102 meV. One mean stands for them only roughly. Of all this, only ε∞ counts as a value.", "Electrons, at Γ: the conductivity mass is 0.46, and α uses ⟨√m⟩² = 0.46. Summed over the polar modes, α is 4.24, and with a mean phonon of 32 meV the length √(ħ/2mω) is 16.1 Å. The polaron is bound by 145 meV, and its mass is 1.3. None of these numbers for the electrons counts as a value, since they rest on that soft vibration.", "Holes, at a point near k = (0, 0, 0.46): the conductivity mass is 4.2, and α uses ⟨√m⟩² = 4.0, over 2 bands. Summed over the polar modes, α is 12.65, and with a mean phonon of 32 meV the length √(ħ/2mω) is 5.4 Å. The polaron is bound by 635 meV, and its mass is 1900. The bands' mixing, which is left out, would make the polaron heavier. By direction and band, the masses run from about 2.0 to 9.2 or more, so one mass stands for them only roughly. The polaron's binding and mass are unsure, since so strongly coupled a carrier may well trap itself and hop, which a large polaron's model doesn't describe. Another valley at a point near k = (0.08, 0.21, 0.01), 0.07 eV further from the gap, is left out. None of these numbers for the holes counts as a value, since they rest on that soft vibration.", "The lowest vibration at Γ, at 9 cm⁻¹, is too near zero to tell whether the crystal would distort."]}, "run_times": {"this_property": ["r²SCAN DFPT Γ-point phonons, permittivity and Born charges with their ground state (23 atoms, 36 k-points, further k-points of its own for the field's response): 3.9 min on 4 vCPUs (Intel Xeon Platinum 8488C).", "r²SCAN single point with band energies, 2 runs (23 atoms, 36 k-points): 21 s (bands at 56 k-points) and 27 s (bands at 71 k-points) on 16 vCPUs (Intel Xeon).", "r²SCAN single point with band energies, 4 runs (23 atoms, 36 k-points): from 17 s (bands at 1 k-point) to 39 s (bands at 21 k-points) on 4 vCPUs (Intel Xeon), summing to 2.0 min.", "Together these used 36 vCPU-minutes."]}}